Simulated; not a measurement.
{"property": "capture of carriers at a defect's level", "host": "monoclinic HfO₂", "formula": "HfO2", "space_group": "P2_1/c", "defect": "In on a site of Hf next to S on a site of O", "symbol": "In_Hf–S_O", "level": "(0/-1)", "lies_on": "site 2 of O's 2 kinds (3 Hf at a mean 2.08 Å in the crystal)", "series": ["Capture at the levels of In_Hf–S_O in monoclinic HfO₂", "Capture at the (0/-1) level of In_Hf in monoclinic HfO₂, alone and with a neighbouring defect", "Capture at the (0/-1) level of S_O in monoclinic HfO₂, alone and with a neighbouring defect"], "method": "Every value is calculated by DFT, and not measured, in our plane-wave PAW DFT code. Each is under its method's name: the screened hybrid HSE06; DD-r²SCAN, which is r²SCAN with a share of 1/ε∞ = 0.22 of unscreened exact exchange; the middle-range hybrid HISS; or plain r²SCAN, whose gap is too narrow. The cell has 144 sites, on r²SCAN's lattice, with one mean-value k-point and smooth cutoffs centred on 510 eV (HSE06 and HISS) and 540 eV (DD-r²SCAN and r²SCAN). Each charge's start came from a search of many sites, shapes and spins in r²SCAN and HSE06, on an earlier build. HSE06 relaxed those starts. To find two states that a downhill path joins, one charge's structure is then given the other charge and relaxed. Each method relaxed both states at those spins, and followed each along the line through the minima, with closed shells kept unpolarised. Lower electronic states were searched for at both minima's structures, and not at the other points. The points take a looser SCF tolerance than the default, which moved a test's energy by under 0.2 meV. Where the carrier leaves its orbital on the defect, the difference of the two curves is extended as a straight line. Levels have Kumagai and Oba's correction (Phys. Rev. B 89, 195205), and count from that method's own band edges. The ions beyond the cell are added, as a second vibration that a point charge displaces, to the relaxation energies, Huang–Rhys factors, light, barriers and cross-sections. Cross-sections follow Alkauskas, Yan and Van de Walle (Phys. Rev. B 90, 075202), on each method's anharmonic curves. All take HSE06's electron–phonon coupling with the bands within 26 meV of the edge, uncorrected for the cell's charge, and a point charge's Sommerfeld factor at HSE06's harmonic mean mass. That analysis is by our own code. There is no spin–orbit coupling, dispersion term, vibrational entropy or narrowing of the gap by vibrations.", "lab_check": {"result": "This kind missed most of the marks that were set before it was compared with measurements. Only its levels passed. The figures are HSE06's, mostly for Si, Ge and GaN, and no gate oxide or silicon nitride was checked.", "levels": "Passed in HSE06 and DD-r²SCAN, and missed in the other two. 55 of 57 were found, and missed by 0.13 eV on average (10% of the gap), and by up to 0.67. DD-r²SCAN's missed by 0.13, HISS's by 0.18 and r²SCAN's by 0.28. Differences within a host missed by 0.14 eV, which is 90% of their mean size, though those over 0.2 eV had the right sign in 93% of pairs. The only three in oxides (Ga₂O₃ and ZnO) were all about 0.4 eV too shallow (34 to 71% of their depth). HSE06's gaps of GaN and AlN are 8% too narrow, and the other hybrids' 5 to 16% too wide. Oxides' gaps may be further off.", "relaxation_energies": "Missed. 20 were too large by 0.17 eV on average (53% of the measured mean), as an offset and not a factor, and the other hybrids' were larger still. In GaN about 0.07 eV of that comes from how the measured ones are defined. Changes within a host were good to 28%, and those over 0.1 eV had the right sign in 96% of pairs. Ten phonon energies were 37% too low, largely as they leave out the ions beyond the cell.", "light": "Missed. All 16 energies were too low, by 0.45 eV on average (17%; DD-r²SCAN's missed by 12% and HISS's by 11%) and by up to 1.3 in ZnO, though changes over 0.2 eV within a host all had the right sign. Ten widths in GaN were within 11% on average, but their order was unreliable.", "cross_sections": "Missed badly. 30 of 44 got a value. The 16 that release under three times their relaxation energy were off by a median factor of 10, and by up to 10⁵. The other 14 were off by a median factor of about 6,000, and by up to 10¹⁰ or more, nearly all too low, as were all 7 at attractive centres.", "barriers": "Missed. The cross-sections' own had a value for only 11, which missed by 0.02 eV on average, or as much as their size. Of the 16 classical barriers on the curves, 8 were under 0.1 eV, and the rest were 0.12 to 2.3 eV. So a high barrier or a small cross-section here doesn't show that the real capture is slow."}, "known_error": "A random sample, of 69 levels of 25 defects, was repeated in HSE06 in a cell about twice as large, at one k-point. In gaps over 2 eV the levels moved by 0.3% of the gap on average, the relaxation energies by 1.5% of their mean and the barriers by 5% of theirs. In narrower gaps those were 1.3%, 7% and 27%, the last mostly in a few cases. Cross-sections typically moved under twofold, but at worst by over 10⁵ (in Ge). By the later, fuller set of those repeats, about one in nine distances between the minima, and one in seven Huang–Rhys factors, moved by 10% or more. Searching 26 crossings in all coordinates changed their barriers by about 20% of their mean, and lowered 5 by over 0.1 eV. In a small cell, VASP's HSE06 repeated 172 sums of the two relaxation energies to 0.3% of their mean in the wider gaps, and to 0.5% in the narrower. In one more it ended in another electronic state, and was 55% higher. A barrier that rests on an extended curve is rough. Searching 61 defects again, with three times the random moves, found a lower state at 7 of their 183 stable charges (4%).", "definitions": "Q is the mass-weighted distance along the straight line from the higher charge's minimum (x = 0) to the lower's (x = 1). A charge's relaxation energy is its energy at the other's structure above its own minimum. Its phonon energy is from the cell's curvature along Q about that minimum, and its Huang–Rhys factor counts the phonons in its relaxation. A barrier on the curves is the least classical energy at which the two states meet, with the carrier at its band's edge. Tunnelling or a crossing off the line can make a real activation energy far lower, and a repulsive centre's field adds to it. Marcus's is (released − λ)²/4λ, for the mean relaxation energy λ, where the two are within twofold. A capture is inverted if it releases more than the final charge's relaxation energy. Light's energies are vertical ones, between the level and that band's edge. They're given where they lie in the gap and both charges keep the carrier on the defect, and don't show that it glows. A width is at half height, for a Gaussian. It takes one vibration along the line for all those in the cell, and so is narrower than they would give wherever soft and stiff ones both take part. A cross-section is for direct capture by many phonons alone, into one final structure, and is the coefficient over √(3kT/m), with the density-of-states mass. It leaves out capture through excited or hydrogen-like states, other vibrations, Auger capture and light, so a real one can be far larger. The carrier is taken to be in its band, though many oxides trap holes by themselves. A host's atom between the sites, with an empty site beside it, has sometimes just swung aside by about 1 Å, with its bonds whole. A small v is a vacancy.", "notes_with_values_in_HSE06_unless_they_name_another_method": ["In this host HSE06 traps a hole with no defect, about 0.11 eV from its band's edge. So a defect binds one only by as much as its level is deeper than that.", "Some of these results are doubtful; see the notes after them."], "band_gap_eV": {"HSE06": 5.72, "DD-r²SCAN": 6.58, "HISS": 6.58, "r²SCAN": 4.59}, "level_above_valence_band_eV": {"HSE06": 1.67, "DD-r²SCAN": 2.07, "HISS": 2.12, "r²SCAN": 1.0}, "distance_between_the_minima_u½Å": {"HSE06": 3.28, "DD-r²SCAN": 3.32, "HISS": 3.3, "r²SCAN": 3.05}, "longest_move_of_an_atom_Å": {"HSE06": 0.31, "DD-r²SCAN": 0.32, "HISS": 0.32, "r²SCAN": 0.3}, "part_of_each_relaxation_energy_from_ions_beyond_the_cell_eV": 0.28, "states": [{"charge": 0, "net_spin_μB": 1, "structure_in_HSE06": "One S lies 0.93 Å from a 3-fold site of O, with 1 In at 2.36 Å, 8 O at 2.36 to 3.00 Å and 3 Hf at 2.46 to 2.84 Å. One In lies 0.32 Å from a 7-fold site of Hf, with 6 O at 2.06 to 2.53 Å and 1 S at 2.36 Å. Those two atoms are 2.36 Å apart. Only an atom's twelve nearest neighbours are counted, and others may be as near as the last.", "relaxation_energy_eV": {"HSE06": 1.06, "DD-r²SCAN": 1.1, "HISS": 1.16, "r²SCAN": 0.86}, "phonon_energy_meV": {"HSE06": 28, "DD-r²SCAN": 28, "HISS": 30, "r²SCAN": 25}, "Huang_Rhys_factor": {"HSE06": 32.0, "DD-r²SCAN": 32.0, "HISS": 33.0, "r²SCAN": 26.0}}, {"charge": -1, "net_spin_μB": 0, "structure_in_HSE06": "One S lies 0.66 Å from a 3-fold site of O, with 1 In at 2.32 Å, 3 Hf at 2.42 to 3.06 Å and 8 O at 2.71 to 3.07 Å. One In lies 0.35 Å from a 7-fold site of Hf, with 5 O at 2.07 to 2.35 Å and 1 S at 2.32 Å. Those two atoms are 2.32 Å apart. Only an atom's twelve nearest neighbours are counted, and others may be as near as the last.", "relaxation_energy_eV": {"HSE06": 1.48, "DD-r²SCAN": 1.55, "HISS": 1.64, "r²SCAN": 1.26}, "phonon_energy_meV": {"HSE06": 30, "DD-r²SCAN": 31, "HISS": 32, "r²SCAN": 30}, "Huang_Rhys_factor": {"HSE06": 43.0, "DD-r²SCAN": 44.0, "HISS": 46.0, "r²SCAN": 36.0}}], "electron_capture": {"reaction": "In_Hf–S_O(0) + e⁻ → In_Hf–S_O(-1)", "centre": "neutral", "energy_released_eV": {"HSE06": 4.05, "DD-r²SCAN": 4.51, "HISS": 4.45, "r²SCAN": 3.59}, "barrier_rests_on_an_extended_curve_in": "HSE06, DD-r²SCAN, HISS and r²SCAN", "Marcus's_barrier_eV": {"HSE06": 1.52, "DD-r²SCAN": 1.92, "HISS": 1.66, "r²SCAN": 1.51}, "emitted_light_eV": {"HSE06": 2.57, "DD-r²SCAN": 2.96, "HISS": 2.81, "r²SCAN": 2.33}, "its_width_at_0_K_eV": {"HSE06": 0.6, "DD-r²SCAN": 0.62, "HISS": 0.64, "r²SCAN": 0.57}, "absorbed_light_that_frees_the_carrier_eV": {"HSE06": 5.12, "DD-r²SCAN": 5.61, "HISS": 5.61, "r²SCAN": 4.45}, "direct_multiphonon_cross_section_at_300_K_cm²": {"HSE06": "under 1e-24", "DD-r²SCAN": "under 1e-24", "HISS": "under 1e-24", "r²SCAN": 2.4e-24}, "in_HSE06": {"coupling_eV_per_u½Å": 0.01, "coupling_taken_at": "In_Hf–S_O(-1)", "Sommerfeld_factor_at_300_K": 1.0}}, "hole_capture": {"reaction": "In_Hf–S_O(-1) + h⁺ → In_Hf–S_O(0)", "centre": "attractive", "energy_released_eV": {"HSE06": 1.67, "DD-r²SCAN": 2.07, "HISS": 2.12, "r²SCAN": 1.0}, "barrier_rests_on_an_extended_curve_in": "HSE06, DD-r²SCAN, HISS and r²SCAN", "barrier_on_the_curves_eV": {"DD-r²SCAN": "0.2 to 0.4, by where the extension begins", "HISS": "0.2 to 0.4, by where the extension begins", "r²SCAN": 0.01}, "Marcus's_barrier_eV": {"HSE06": 0.03, "DD-r²SCAN": 0.11, "HISS": 0.09, "r²SCAN": 0.0}, "emitted_light_eV": {"HSE06": 0.6, "DD-r²SCAN": 0.97, "HISS": 0.96, "r²SCAN": 0.14}, "its_width_at_0_K_eV": {"HSE06": 0.44, "DD-r²SCAN": 0.44, "HISS": 0.44}, "absorbed_light_that_frees_the_carrier_eV": {"HSE06": 3.15, "DD-r²SCAN": 3.62, "HISS": 3.77, "r²SCAN": 2.26}, "doubts_on_the_cross_section": "With the coupling at In_Hf–S_O(-1) instead, HSE06 gives 1.2e-16 cm². A value over 1.4e-14 cm² passes what s-wave scattering allows at 300 K, so it only shows that the capture is very fast.", "direct_multiphonon_cross_section_at_300_K_cm²": {"HSE06": 1.1e-14, "r²SCAN": 2e-13}, "in_HSE06": {"coupling_eV_per_u½Å": 0.019, "coupling_taken_at": "In_Hf–S_O(0)", "Sommerfeld_factor_at_300_K": 15.0, "coefficient_at_300_K_cm³_per_s": 7.2e-08, "cross_section_cm²": {"150 K": 1.3e-14, "450 K": 1.3e-14}, "its_activation_energy_near_300_K_eV": 0.0}}, "agreement_between_methods": {"the_level_lies": {"in the gap's lower half": "HSE06, DD-r²SCAN, HISS and r²SCAN"}, "the_lower_barrier_on_the_curves_is": {"the hole's": "HSE06 and r²SCAN"}, "the_electron's_capture_is": {"inverted": "HSE06, DD-r²SCAN, HISS and r²SCAN"}, "the_hole's_capture_is": {"inverted": "HSE06, DD-r²SCAN, HISS and r²SCAN"}, "range_of_λ_among_the_hybrids_as_percent_of_its_mean": 10}, "atoms_in_HSE06": {"orbital_that_takes_the_carrier": "By Löwdin's projections at x = 0.5 and one k-point, which can make like atoms differ, it has 43% on S1 (mostly p) and 27% on O4 (mostly p), and 2% on the half of the atoms that is furthest from the defect.", "bonds_and_near_distances_that_change_most_Å_from_0_to_-1": ["S1–O4 2.36 → 2.83", "Hf3–S1 2.838 → 2.532", "Hf2–S1 2.818 → 3.058", "O6–In1 2.528 → 2.726", "Hf5–O9 2.156 → 2.241", "O8–Hf6 2.238 → 2.159", "Hf4–S1 3.169 → 3.092"], "columns": "atom | place at x = 0, in Å from the defect's middle | move to x = 1, in Å | moments at x = 0 and 1, in μB | Bader charges likewise", "nearest_atoms": ["S1 | 0.47 -1.08 0.03 | -0.02 0.05 -0.31 | 0.42 0.00 | -0.76 -1.09", "In1 | -0.47 1.08 -0.03 | 0.03 0.00 0.09 | 0.02 0.00 | 1.93 1.90", "O1 | -1.13 2.32 -1.54 | 0.01 -0.03 0.02 | 0.00 0.00 | -1.38 -1.38", "O2 | 1.43 1.89 0.24 | 0.01 0.03 0.05 | 0.00 0.00 | -1.34 -1.35", "O3 | -1.57 2.43 1.16 | -0.01 0.02 0.01 | 0.00 0.00 | -1.38 -1.38", "O4 | 0.34 0.22 1.99 | -0.08 0.12 0.19 | 0.35 0.00 | -1.16 -1.35", "O5 | -2.09 -0.34 0.98 | 0.00 0.01 -0.01 | 0.00 0.00 | -1.39 -1.40", "Hf1 | 2.73 -1.91 -0.47 | -0.04 0.00 -0.01 | 0.02 0.00 | 2.68 2.67", "O6 | -1.56 -0.32 -1.82 | -0.09 -0.04 -0.07 | 0.00 0.00 | -1.40 -1.39", "O7 | 1.48 -3.50 0.13 | -0.01 0.00 0.01 | 0.01 0.00 | -1.35 -1.35", "Hf2 | -0.84 -1.40 2.50 | 0.04 0.07 -0.01 | 0.00 0.00 | 2.76 2.75", "Hf3 | -0.02 -1.43 -2.75 | 0.02 0.00 0.01 | 0.05 0.00 | 2.73 2.70", "Hf4 | -2.58 -1.77 -0.49 | 0.04 0.01 -0.02 | 0.00 0.00 | 2.78 2.78", "Hf5 | 2.12 1.25 2.12 | -0.07 -0.02 0.04 | 0.01 0.00 | 2.77 2.76", "O9 | 3.70 2.33 1.13 | 0.01 -0.01 0.00 | 0.00 0.00 | -1.41 -1.41", "Hf6 | -2.20 -3.99 -3.11 | 0.00 -0.01 0.00 | 0.00 0.00 | 2.77 2.77"]}, "curves_in_HSE06": {"columns": "x | Q in u½Å | the cell's energy in eV above its own minimum, of In_Hf–S_O(0) | of In_Hf–S_O(-1). Brackets mark a point that the curve leaves out, as one charge's electrons are changing their state there or before it, and a dash one that wasn't obtained.", "points": ["-1.47 | -4.82 | 2.539 | (6.797)", "-1.09 | -3.58 | 1.402 | (5.272)", "-0.74 | -2.43 | 0.621 | 3.726", "-0.39 | -1.29 | 0.165 | 2.368", "0.00 | 0.00 | 0.000 | 1.197", "0.25 | 0.82 | 0.058 | 0.666", "0.50 | 1.64 | 0.220 | 0.294", "0.75 | 2.46 | 0.467 | 0.074", "1.00 | 3.28 | 0.777 | 0.000", "1.35 | 4.41 | (1.252) | 0.144", "1.70 | 5.58 | – | 0.614", "2.05 | 6.71 | – | 1.424", "2.38 | 7.81 | – | 2.634"]}, "host_crystal": {"primitive_cell_Å": ["5.1136 0.0000 -0.0068", "0.0000 5.1816 0.0000", "-0.8647 0.0000 5.2237"], "supercell_matrix": [[-1, 2, -1], [1, 2, 1], [2, -1, -1]], "nearest_image_Å": 12.4, "means_over_directions_in_r²SCAN": {"optical_permittivity": 4.55, "static_permittivity": 17.6, "mean_longitudinal_optical_phonon_meV": 83}, "masses_of_one_band_and_valley_in_HSE06": {"electron": {"density_of_states": 1.6, "harmonic_mean": 1.3}, "hole": {"density_of_states": 3.1, "harmonic_mean": 2.7}}}, "notes_on_the_results": {"notes_with_values_in_HSE06_unless_they_name_another_method": ["In_Hf–S_O(0) is never the lowest charge (a negative U), by at least 0.53 eV: +1 and -1 are equal at 2.20 eV from the valence band's edge."]}, "run_times": ["HSE06 relaxation and search for lower electronic states in our DFT code, 3 runs (144 atoms): 30 to 36 s each on one H100.", "HSE06 in our DFT code: both charges' relaxations, the points of both curves, and the searches for lower electronic states (144 atoms): 245 s on one H100.", "HSE06 relaxation of the perfect supercell, and band edges in the primitive cell, in our DFT code (144 atoms): 19 s on one H200.", "HSE06 electron–phonon couplings with the band edges in our DFT code (144 atoms): 163 s on one H100.", "DD-r²SCAN in our DFT code: both charges' relaxations, the points of both curves, and the searches for lower electronic states (144 atoms): 309 s on one H100.", "DD-r²SCAN relaxation of the perfect supercell, and band edges in the primitive cell, in our DFT code (144 atoms): 17 s on one H200.", "HISS in our DFT code: both charges' relaxations, the points of both curves, and the searches for lower electronic states (144 atoms): 308 s on one H100.", "HISS relaxation of the perfect supercell, and band edges in the primitive cell, in our DFT code (144 atoms): 49 s on one H200.", "r²SCAN in our DFT code: both charges' relaxations, the points of both curves, and the searches for lower electronic states (144 atoms): 1,215 s on 32 vCPUs (AMD EPYC 9755).", "r²SCAN relaxation of the perfect supercell, and band edges in the primitive cell, in our DFT code (144 atoms): 20 s on 32 vCPUs (AMD EPYC)."]}